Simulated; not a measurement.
{"formula": "In2GaNpCl6", "space_group": "R3", "property": "refractive index and optical absorption", "method": {"name": "r²SCAN+rVV10 by independent particles, moved to HSE06's gap, without excitons, local fields, phonons or spin–orbit coupling", "program": "dft", "known_error": "We have no test on magnets, and in our tests on 54 other crystals with direct gaps over 1.2 eV, it missed the refractive index measured below the gap by 3% on average."}, "notes": ["In a magnet one shift for all transitions is crude, and those within an ion's own shell, which colour many such crystals, are missing. With Np, spin–orbit coupling could lower the edge by anything from almost nothing to about 1.2 eV, and no value from this spectrum is corrected for that. If p, d or f levels of Np form a band edge, spin–orbit coupling mixes them, which can brighten a weak or forbidden transition, though not one that parity forbids, and can shrink the spread between polarisations. r²SCAN+rVV10 misplaces the f levels of Np, so the transitions from or to them are unreliable.", "Spin–orbit coupling, which is left out, splits a partly filled f shell, and may change the gap and this spectrum markedly.", "The onsets share the error of HSE06's gap. We have no test on such magnets, and in our tests on four magnetic dioxides of actinides HSE06 missed the measured gap by 0.3 eV on average.", "Coordinates of k are in the reciprocal axes of the conventional cell.", "The remaining notes are on the crystal's structure and ground state.", "A partly filled 5f shell has several states in r²SCAN, and a calculation can end in one that is up to 0.1 eV per atom above the lowest, with another gap and another ranking of the magnetic orders.", "The ground state's moments on neptunium are the spins alone, without the orbital moments that spin–orbit coupling brings. The real moments on neptunium, and their order, may be quite different, or they may vanish.", "r²SCAN puts the filled 5f levels of neptunium too high and the empty ones too low, so the real gap may be much wider than r²SCAN's, as it was by 1.5 to 2 eV in our tests of three dioxides.", "r²SCAN+rVV10 can choose the wrong magnetic order, or give one to a crystal that really has none."], "caution": "The crystal's structure or ground state is in some doubt; see the notes after the results.", "structure": {"cell": {"a": 7.898, "c": 16.393}, "sites": [["In", "3a", 0, 0, 0], ["In", "3a", 0, 0, 0.4813], ["Ga", "3a", 0, 0, 0.2524], ["Np", "3a", 0, 0, 0.7299], ["Cl", "9b", -0.0142, 0.405, 0.4674], ["Cl", "9b", 0.0853, 0.6818, 0.2827]], "relaxed_in": "r²SCAN+rVV10", "starting_structure": "a calculated one from the Alexandria database"}, "values": {"refractive_index_at_long_wavelengths": 2.0, "electronic_permittivity": 4.01, "refractive_index_at_589_nm": 2.07, "refractive_index_at_589_nm_by_polarisation": {"across c": 2.05, "along c": 2.12}, "birefringence_at_long_wavelengths": 0.046, "birefringence_at_589_nm": 0.069, "abbe_number": 19, "onset_of_direct_absorption_at_1_per_μm_eV": 3.29, "onset_above_band_gap_eV": 0.11, "onset_of_direct_absorption_at_10_per_μm_eV": 4.61, "direct_absorption_at_589_nm_per_μm": 0, "efficiency_of_an_ideal_solar_cell_0.5_μm_thick_by_direct_absorption_percent": 1.7}, "ground_state": {"method": "r²SCAN+rVV10", "program": "dft", "energy_above_hull_meV_per_atom": 124, "magnetic_order": "ferromagnetic", "kind_of_order_is_decided_in_this_method": false}, "notes_on_the_results": {"notes": ["Every transition is moved up by 1.40 eV, which makes the least direct gap 3.28 eV, as in HSE06. The band gap in HSE06 is 3.19 eV, and without phonons nothing is absorbed between the two.", "The transition across r²SCAN+rVV10's least direct gap, at the zone-boundary point k = (0, 0.5, 1), is forbidden or nearly so: its Kane energy 2|p|²/m is under 0.01 eV. The first transition at that point whose mean Kane energy is 1 eV or more lies 1.80 eV higher.", "Some polarisation reaches 1 per μm at 3.28 eV, and at 3.39 eV all of them do, a spread of 0.11 eV. By axis, it is first reached at 3.39 eV across c and 3.28 eV along c. In between, the strongest absorption falls back to 1.1 per μm, at 3.36 eV.", "Up to 10 eV, the mean ε₂, smoothed by 0.1 eV, has peaks of 0.69 at 4.0 eV and 6.4 at 7.3 eV.", "Sunlight (AM1.5G) offers 1.1 mA/cm² above the band gap of 3.19 eV, of which a film 500 nm thick on a mirror, with no reflection at its front, absorbs 0.6 by direct transitions. With only the radiative loss of a perfect absorber with that gap, a film's efficiency would be 1.7%.", "The remaining notes are on the crystal's structure and ground state.", "The crystal's relaxation moved far from the starting structure.", "The magnetic order is undecided, since the lowest states are too close to rank with confidence. The spins lie 7.1 Å or more apart and hardly couple, so they would be paramagnetic at all but the lowest temperatures."]}, "run_times": {"this_property": ["HSE06 single point with band energies, 3 runs (10 atoms, 3×3×3 k-mesh, spin-polarised): from 3.0 min (bands at 2 k-points) to 4.8 min (bands at 5 k-points) on 16 vCPUs (Intel Xeon), summing to 12 min.", "PBEsol+U single point, 3 runs (10 atoms, 2×2×2 k-mesh, spin-polarised): 9 to 63 s each on 4 vCPUs (Intel Xeon), summing to 97 s.", "PBEsol+U search for the lowest filling of the orbitals (10 atoms, 2×2×2 k-mesh, spin-polarised, light settings): 73 s on 4 vCPUs (Intel Xeon).", "r²SCAN+rVV10 single point with independent-particle optics, 2 runs (10 atoms, 6×6×6 k-mesh, spin-polarised): 1.9 min (1 k-point for the optics, 32 empty bands) and 6.2 min (65 empty bands, k·p interpolation between the k-points) on 16 vCPUs (Intel Xeon).", "Together these used 5.6 vCPU-hours."]}}